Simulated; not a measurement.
{"fragment": "COOH", "formula": "CHO2", "covered_by": "C2H5*, 5 in the cell, or 4.9 a nm²", "face": "Ru(0001)", "about": "Part of a network of reactions for the thermal atomic layer deposition of Ru on itself. The slab was cut from the crystal at rev-vdW-DF2's lattice (a = 2.711, c = 4.276 Å), and is 6.4 Å thick, with its lowest 50% of atoms held. In rev-vdW-DF2's tests of this slab with Cl, CO and an adatom, a finer k-mesh than the energies' moved an energy of adsorption by up to 0.01 eV (0.5%), a wider cell (where the site was the same) by 0.01 eV (0.6%), and more held layers by 0.07 eV (3.3%), where the percentages are of those energies' mean size.", "method": "Plane-wave PAW DFT in our DFT code. rev-vdW-DF2 made the structures and vibrations, from starts that learned potentials proposed, and r²SCAN+rVV10, optB88-vdW and RPBE are single points on those structures. optB88-vdW is close kin to rev-vdW-DF2, so their agreement shows little. RPBE has no dispersion, so it binds large fragments too weakly, to the slab and to each other. A star marks what is adsorbed. Energies are electronic, with no zero-point energy unless they say so. PET-MAD ran with D3 dispersion. The slab is Ru64, with its lowest 32 atoms held, in a cell of 1.02 nm² by 22.5 Å, with a dipole correction. Its k-mesh is 2×2 shifted for structures and 3×3 shifted for energies, which are extrapolated from a Gaussian smearing of 0.2 eV. Each energy had a search for lower electronic states. rev-vdW-DF2's also tested for a magnet, and the other methods have spin only where it found one. In a bond or a structure the slab's atoms are marked (s) and the layer's (l), and z is from the slab's highest atom under the layer alone. Atoms count as bonded within 1.22 times the sum of their covalent radii plus 0.1 Å, and hollows of different stacking aren't told apart. Wavenumbers are with the slab held still, so by the reduced mass the stretch of a bond to one of its atoms is too low, by up to about half where that atom is much the lighter. The layer is held still too, so the stretch of a heavy atom's bond to one of its light atoms can be several times too low. The layer's copies are spectators, and whatever the equation names is added to them. Every structure has that same count, which stay whole on the slab but are arranged anew, and its energy is taken against the layer alone, as its own search arranged it, which needn't be the lowest way. What is added can squeeze the spectators into the rest of a small cell, which can cost more than on a wide face at this coverage. Only a metal atom that is added, bare or in a complex, may bond to spectators, and not if one of its ligands is their like. Any other bond to one counts as another species, and so as another step. Whether such a layer would form, or last at a process's temperature, isn't tested here.", "the_layer_alone_in_rev-vdW-DF2": {"copies_by_their_bonds": {"C to 3 Ru; H to 1 Ru": 2, "C to 2 Ru": 1, "C to 3 Ru; H to 1 Ru (×2)": 1, "C to 1 Ru": 1}}, "known_errors": ["Against 9 binding energies of H, O and small molecules on Ru, Rh and Ir, derived from measurements, the mean absolute error was 0.33 eV (29% of the mean size) in rev-vdW-DF2, 0.49 (43%) in r²SCAN+rVV10, 0.33 (29%) in optB88-vdW and 0.29 (25%) in RPBE. In rev-vdW-DF2, all of them were too strong. RPBE's error is mostly that of NH₃ and two alkanes, which it binds too weakly or not at all. In rev-vdW-DF2, 7 differences between them of over 0.2 eV (0.61 on average) were 25% off, and 100% had the right sign. So rev-vdW-DF2 missed our pass mark (0.2 eV and 25%, with differences under 50% off and 85% right in sign). Trends between faces are barely tested. No measured case had a halogen, a precursor or a large ligand, or was on Mo or a compound.", "That check is of clean faces. Among spectators only two values were checked, water's binding among O on Ru and CO's barrier to burning among O on Rh (with 0.44 of a layer, against the measured 0.5), and the mean absolute error was 0.18 eV (20% of the mean size) in rev-vdW-DF2, 0.33 (37%) in r²SCAN+rVV10, 0.18 (21%) in optB88-vdW and 0.27 (30%) in RPBE. These are too few for a pass.", "A lower arrangement may exist. A fragment that is no step's reactant has seldom had such a start.", "Of 161 random states and tops on covered faces, a search twice as long from another seed found one lower by over 0.1 eV for 29 (18%), by 1.12 eV at most, and only a higher one for 25. It found one for 1 of the 2 that had none.", "In 14 random cases with no spin in the narrower cells, VASP's r²SCAN+rVV10 gave the saddles' heights over their two ends within 0.008 eV of this program's on average (1.0% of their mean size), and 0.04 eV at worst."], "search": "The learned potential PET-MAD relaxed 72 starts, and then 32 changes to the lowest. Some were set aside, as a spectator broke up (9 starts). Another learned potential relaxed the lowest again. DFT relaxed 5 of the proposed structures.", "reaction": "2 H2O(g) + CH4(g) → COOH* + 3.5 H2(g)", "its_energy_eV": {"covered": {"rev-vdW-DF2": 1.03, "r²SCAN+rVV10": 1.06, "optB88-vdW": 0.94, "RPBE": 2.33, "range": "1.39 eV, 104% of their mean size (0.12 eV without RPBE)", "signs": "agree"}, "clean": {"rev-vdW-DF2": 1.01, "r²SCAN+rVV10": 1.11, "optB88-vdW": 0.96, "RPBE": 1.88}}, "rise_from_the_clean_face_eV": {"rev-vdW-DF2": 0.01, "r²SCAN+rVV10": -0.05, "optB88-vdW": -0.02, "RPBE": 0.45, "range": "0.50 eV, 377% of their mean size (0.06 eV without RPBE)", "signs": "differ, but only by RPBE's"}, "in_rev-vdW-DF2": {"bonded": "O to 1 Ru; C to 1 Ru", "bonded_on_the_clean_face": "O to 1 Ru; C to 1 Ru", "bonds_to_the_slab_Å": {"O1–Ru(s)": [2.19], "C2–Ru(s)": [2.03]}, "own_bonds_Å": {"O1–C2": 1.27, "C2–O3": 1.36, "O3–H4": 0.98}, "bader_charge_e": -0.5, "bader_charges_e": {"O1": -1.12, "C2": 1.14, "O3": -1.08, "H4": 0.56}, "work_function_eV": {"the_layer_alone": 3.69, "with_it": 3.9}, "wavenumbers_cm-1": "91 146 189 252 339 486 572 683 1064 1179 1416 3558", "to_the_nearest_spectators_Å": ["H4–H(l) 2.14", "O1–H(l) 2.39", "C2–H(l) 2.68"], "structure_Å": "O1 0.00 0.00 2.06; C2 0.69 -1.04 1.86; O3 1.15 -1.62 3.01; H4 1.63 -2.43 2.72; Ru(s) -0.30 0.56 -0.03; Ru(s) 1.03 -1.74 -0.01; H(l) 2.97 -3.85 1.87; H(l) 0.59 2.10 3.02; H(l) -1.90 -1.69 2.08"}, "run_times": ["a search for a fragment's layers with the learned potential PET-MAD (141 atoms): 2,943 s on 16 vCPUs (AMD EPYC).", "anneals by molecular dynamics, and relaxations with a learned potential, and not DFT (99 atoms): 108 s on one shared H100.", "relaxations with a learned potential, and not DFT, 2 runs (99 to 103 atoms): 2 s each on one shared H100.", "rev-vdW-DF2 relaxation of a slab in our DFT code, 10 runs (99 to 103 atoms): 84 to 177 s each on 16 vCPUs (AMD EPYC, Intel Xeon).", "rev-vdW-DF2 single point on a slab in our DFT code, with a search for lower electronic states, 4 runs (99 to 103 atoms): 37 to 326 s each on 16 vCPUs (AMD EPYC, Intel Xeon).", "a search for a fragment's poses with the learned potential PET-MAD (68 atoms): 152 s on 16 vCPUs (AMD EPYC).", "a search for a fragment's poses among spectators with the learned potential PET-MAD (103 atoms): 439 s on 16 vCPUs (AMD EPYC).", "r²SCAN+rVV10 single point on a slab in our DFT code, with a search for lower electronic states, 2 runs (99 to 103 atoms): 126 to 200 s each on 16 vCPUs (AMD EPYC, Intel Xeon).", "optB88-vdW single point on a slab in our DFT code, with a search for lower electronic states, 2 runs (99 to 103 atoms): 81 to 96 s each on 16 vCPUs (AMD EPYC, Intel Xeon).", "RPBE single point on a slab in our DFT code, with a search for lower electronic states, 2 runs (99 to 103 atoms): 39 to 62 s each on 16 vCPUs (AMD EPYC, Intel Xeon).", "rev-vdW-DF2 force constants of an adsorbate by finite differences in our DFT code (103 atoms): 592 s on 16 vCPUs (Intel Xeon)."]}